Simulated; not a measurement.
{"material": "amorphous SiO₂/largely crystalline HfO₂ with an oxide layer of W, at 10.9×10¹⁴ cations/cm²", "family": "thinner and thicker dipole layers between amorphous silica and largely crystalline hafnia", "design": {"dopant": "W", "codopant": null, "share": 50, "cations": 12}, "added_cations_1e14_per_cm2": {"W": 10.88}, "method": "Learned potentials made this structure. NEP89 quenched the two films, and PET-MAD relaxed them, and then, with every mass set to 25 u, melted the middle of the stack at 5000 K, held it at 3200 K for 4.5 ps, cooled it to 1400 K in 9 ps and then to 100 K, and relaxed it. r²SCAN at 500 eV (PAW, Γ point, dipole correction) then relaxed it for up to 12 steps, towards 0.12 eV/Å. Atoms tagged 0 stayed where the potentials put them, and those tagged 2 moved as one body. The undoped stacks' and crystalline oxides' values were calculated beforehand in the DFT code, with the same PAW files. A threshold shift is the vacuum step of a blank, which is the same stack with a layer of HfO₂, less this stack's. Each film's order is measured by the strongest Bragg peak of its outermost 12 cations, which is 1 in a perfect crystal. With only that many atoms, even a glass has a sizeable peak by chance. They are mostly atoms that are held during the melt, so either film can be less ordered nearer the layer. A cell counts only if a chain of bonds to oxygen joins the silica to the hafnia. By our own rule, a bond is within 1.25 times the sum of two covalent radii, or 3.1 Å for Ag, Cd, Hg, Tl, Pb, Bi and Po. This test wasn't applied to the blank's cells, or to those of the check against measurements. The blank's layer has as many cations as this one. What HSE06 adds to the blank is taken from a blank with eight.", "check_against_measurements": "At this dose the method failed its check. With La, Al and Y, mean shifts from the blank were 0.37 V off, where predicting no shift gives 0.29, though the three came out in the measured order. From the stack with no layer, which wasn't the check's zero, they were 0.20 V off. The measured values were interpolated or scaled from other doses, and the other elements and quantities are unchecked at this one. No measured shift was compared for W.", "limits": "There is no silicon channel, gate metal or fixed charge, and the layer was put at the interface by hand. The potentials have no explicit long-range electrostatics. PET-MAD's energies favour large dipoles more than r²SCAN's do, so it probably exaggerates differences between layers. The slab's free faces can set its gap. The melt's height is fixed by an assumed volume for each oxide, which the added thickness mostly repeats.", "zero_of_the_shifts": "The blank only adds HfO₂ to HfO₂, which should shift nothing, yet its vacuum step lies 0.41 ± 0.05 V from that of the stack with no layer, for an unknown cause. So the zero of these shifts is unsure by about that much, and those from the blank were mostly more negative than the measured ones. This layer's mean shift is negative from the blank and positive from the stack with no layer, so the calculation doesn't show which way it moves a threshold.", "threshold_shift_of_all_cells_V": {"mean": -0.392, "standard_error": 0.086, "cells": 108, "mean_from_the_stack_with_no_layer": 0.01}, "r2SCAN": {"vacuum_step_hafnia_less_silica_eV": -1.101, "slab_gap_eV": 2.599, "highest_filled_state_shares": {"O": 0.94, "Si": 0.0, "Hf": 0.05, "W": 0.01}, "lowest_empty_state_shares": {"O": 0.41, "Si": 0.0, "Hf": 0.03, "W": 0.56}, "threshold_shift_V": -1.446, "largest_force_left_eV_per_angstrom": 1.8, "dopants": {"W": {"effective_coordination_number": 4.52, "oxygen_bond_angstrom": 1.832, "share_of_its_oxygens_on_Si": 0.16, "share_of_its_oxygens_on_Hf": 0.47}}, "strongest_Bragg_peak_of_the_outermost": {"Hf": 1.0, "Si": 0.49}, "fewest_bonds_to_cut_to_part_the_films": 5, "Si_O_Si_bridges": 44, "oxygens_on_one_Si": 8, "O_O_bonds": 0}, "structure_from_the_learned_potentials": {"cell_angstrom": [10.5, 10.5, 33.0], "elements": "O O Si O O O O Si Si O O Si O O O Si O O Si Si Si O O Si O O O Si O O Si Si O O O O O Si Si O O O Si Si O O Si O O Si O O O O O O O O O Si O Si Si O O O O Si Si O O Si Hf O O O Hf Hf O O O Hf O Hf O Hf Hf O O Hf Hf O O O O Hf O O O O Hf Hf O Hf Hf O O O O O O O O O Hf Hf Hf Hf O O O O O Hf O O Hf O O O O Hf O O O Hf Hf O O O Hf O O O O O O O O W O O W O O O W W O O W W O W O O O O O O W O O O O O O W O O O O O O O W O W O O O W", "tags": "100010111010110001101101111100110011101101010001000101011110010100001000112212121111212222222122211212122112112211121222122111111112122211221221111111111111111111111111111111111111111111111111", "positions_angstrom": [[9.435, 1.957, 11.003], [0.514, 7.755, 8.109], [7.578, 5.099, 6.147], [5.448, 2.96, 7.501], [8.445, 6.603, 14.436], [6.96, 9.418, 5.93], [7.228, 8.278, 13.029], [8.185, 5.643, 10.332], [2.599, 0.583, 9.528], [1.35, 4.02, 5.563], [2.947, 0.138, 11.059], [0.034, 3.964, 6.547], [1.237, 1.445, 9.669], [2.869, 7.667, 14.918], [3.249, 5.728, 5.793], [6.077, 6.374, 8.401], [7.47, 6.648, 5.573], [9.561, 6.159, 9.599], [10.268, 0.93, 10.12], [3.808, 7.034, 6.557], [7.958, 2.628, 11.088], [8.048, 4.025, 10.297], [5.039, 7.69, 5.728], [7.427, 1.787, 13.93], [9.811, 7.895, 12.486], [7.27, 9.86, 10.979], [6.735, 1.753, 10.434], [4.08, 4.023, 11.347], [6.71, 7.757, 7.834], [0.316, 5.029, 7.739], [6.438, 0.24, 9.862], [4.05, 9.441, 11.112], [4.504, 6.445, 7.931], [2.979, 3.756, 7.634], [9.495, 10.268, 13.354], [0.882, 1.767, 13.637], [8.197, 6.007, 11.909], [4.164, 3.02, 8.458], [8.403, 7.201, 12.94], [1.425, 9.193, 12.922], [4.05, 3.232, 5.31], [1.767, 6.137, 9.808], [5.555, 2.891, 5.895], [10.42, 9.415, 12.354], [9.461, 0.794, 8.741], [3.743, 1.508, 8.867], [9.966, 0.881, 7.212], [5.027, 9.923, 9.905], [0.534, 10.145, 6.899], [2.902, 4.169, 6.043], [2.411, 9.718, 8.638], [6.684, 6.246, 9.9], [6.595, 4.036, 5.383], [5.008, 3.727, 12.668], [0.008, 2.388, 6.935], [6.756, 0.423, 13.395], [4.981, 9.372, 12.414], [3.795, 5.588, 11.381], [3.325, 8.044, 10.792], [0.559, 6.25, 8.75], [9.084, 4.483, 5.982], [6.59, 9.623, 12.465], [1.488, 8.949, 7.553], [4.595, 3.735, 9.849], [8.576, 0.774, 6.402], [6.12, 1.372, 5.72], [6.996, 5.216, 7.682], [7.029, 0.372, 6.656], [2.618, 6.642, 11.116], [2.605, 8.134, 6.667], [6.599, 0.377, 8.28], [6.583, 7.89, 6.21], [8.146, 3.554, 19.659], [5.941, 7.206, 22.116], [6.529, 5.542, 27.682], [1.61, 0.294, 25.876], [4.42, 3.659, 23.574], [2.721, 9.041, 26.158], [0.29, 5.639, 17.202], [9.386, 3.793, 25.677], [0.293, 5.51, 23.582], [1.915, 5.922, 22.444], [8.522, 3.8, 21.912], [9.594, 7.327, 23.578], [4.086, 2.044, 27.646], [4.607, 7.2, 23.653], [0.134, 0.291, 27.263], [4.14, 0.295, 25.682], [9.335, 2.044, 27.637], [2.724, 2.044, 26.166], [7.971, 5.542, 26.154], [9.334, 5.547, 27.633], [6.53, 9.037, 27.682], [7.438, 1.952, 20.368], [1.278, 2.042, 27.69], [5.385, 0.289, 27.267], [4.137, 3.791, 25.682], [8.303, 5.45, 24.0], [4.086, 9.05, 18.954], [6.856, 3.79, 25.875], [3.069, 0.042, 19.856], [5.384, 7.289, 27.26], [1.309, 3.282, 19.028], [5.384, 3.79, 27.268], [7.972, 2.041, 26.159], [5.933, 3.696, 22.052], [3.073, 7.545, 22.406], [1.607, 3.792, 25.876], [5.615, 2.002, 23.844], [5.684, 6.862, 18.108], [9.384, 7.291, 25.67], [6.857, 0.291, 25.872], [3.043, 5.533, 24.079], [2.775, 9.37, 24.038], [7.016, 8.927, 22.195], [0.132, 3.792, 27.265], [7.543, 7.094, 19.08], [2.721, 5.544, 26.16], [1.276, 5.545, 27.684], [9.388, 0.296, 25.675], [7.189, 8.646, 20.149], [4.135, 7.29, 25.676], [6.529, 2.038, 27.686], [4.448, 0.329, 23.576], [5.465, 9.013, 23.806], [8.706, 0.314, 22.246], [9.729, 3.762, 23.531], [3.137, 2.05, 24.0], [0.667, 7.613, 22.233], [6.539, 3.475, 18.299], [0.726, 3.446, 21.831], [0.132, 7.292, 27.257], [8.214, 8.977, 23.988], [1.603, 7.292, 25.865], [4.087, 9.04, 27.632], [7.971, 9.041, 26.152], [7.056, 1.971, 22.317], [6.028, 0.236, 22.08], [6.855, 7.291, 25.865], [1.278, 9.039, 27.682], [7.036, 5.462, 22.321], [9.336, 9.043, 27.627], [4.085, 5.545, 27.637], [8.312, 2.024, 24.013], [8.318, 6.549, 17.196], [9.797, 4.901, 19.528], [2.372, 6.746, 18.264], [10.234, 0.456, 16.828], [10.421, 9.997, 10.86], [4.836, 2.97, 18.167], [6.31, 2.645, 14.776], [5.416, 5.31, 14.955], [2.418, 2.479, 13.376], [2.91, 3.975, 14.354], [4.345, 3.196, 16.425], [2.732, 3.097, 11.623], [4.863, 3.765, 14.596], [9.829, 0.409, 23.642], [7.272, 5.456, 20.145], [3.69, 1.445, 13.924], [1.396, 7.644, 14.09], [1.76, 9.207, 22.406], [8.163, 9.32, 15.805], [0.51, 1.922, 17.752], [9.912, 7.472, 19.18], [0.778, 0.271, 22.289], [1.18, 2.728, 16.407], [1.613, 5.548, 20.408], [1.77, 9.142, 20.53], [8.593, 1.424, 14.977], [4.046, 7.255, 18.813], [4.541, 1.315, 18.715], [0.433, 6.234, 14.795], [3.418, 10.224, 21.877], [9.417, 2.592, 18.347], [3.836, 3.97, 19.203], [1.773, 6.662, 12.489], [9.481, 10.246, 15.286], [2.841, 1.9, 20.778], [4.163, 6.575, 20.354], [0.204, 9.218, 23.929], [5.591, 5.426, 23.84], [8.897, 4.211, 15.73], [8.412, 7.18, 22.052], [3.253, 4.327, 21.897], [2.072, 3.478, 20.668], [0.211, 1.955, 23.958], [0.472, 6.095, 18.947], [7.76, 2.766, 12.689], [0.271, 8.854, 15.159], [1.683, 0.756, 18.586], [9.339, 5.837, 15.876]]}, "structure_after_r2SCAN": {"cell_angstrom": [10.5, 10.5, 33.0], "elements": "O O Si O O O O Si Si O O Si O O O Si O O Si Si Si O O Si O O O Si O O Si Si O O O O O Si Si O O O Si Si O O Si O O Si O O O O O O O O O Si O Si Si O O O O Si Si O O Si Hf O O O Hf Hf O O O Hf O Hf O Hf Hf O O Hf Hf O O O O Hf O O O O Hf Hf O Hf Hf O O O O O O O O O Hf Hf Hf Hf O O O O O Hf O O Hf O O O O Hf O O O Hf Hf O O O Hf O O O O O O O O W O O W O O O W W O O W W O W O O O O O O W O O O O O O W O O O O O O O W O W O O O W", "tags": "100010111010110001101101111100110011101101010001000101011110010100001000112212121111212222222122211212122112112211121222122111111112122211221221111111111111111111111111111111111111111111111111", "positions_angstrom": [[9.514, 2.057, 10.955], [0.514, 7.755, 8.109], [7.578, 5.099, 6.147], [5.448, 2.96, 7.501], [8.699, 6.611, 14.409], [6.96, 9.418, 5.93], [7.321, 8.332, 13.127], [8.19, 5.684, 10.337], [2.618, 0.578, 9.524], [1.35, 4.02, 5.563], [2.994, 0.118, 11.036], [0.034, 3.964, 6.547], [1.271, 1.465, 9.649], [3.147, 7.924, 14.729], [3.249, 5.728, 5.793], [6.077, 6.374, 8.401], [7.47, 6.648, 5.573], [9.569, 6.169, 9.594], [10.299, 0.985, 10.097], [3.808, 7.034, 6.557], [8.021, 2.666, 11.099], [8.04, 4.075, 10.337], [5.039, 7.69, 5.728], [7.499, 1.806, 13.952], [9.877, 7.981, 12.463], [7.326, 9.863, 11.007], [6.822, 1.762, 10.442], [4.088, 4.023, 11.436], [6.71, 7.757, 7.834], [0.316, 5.029, 7.739], [6.514, 0.256, 9.874], [4.123, 9.452, 11.088], [4.504, 6.445, 7.931], [2.979, 3.756, 7.634], [9.609, 10.339, 13.42], [0.736, 2.089, 13.661], [8.226, 6.098, 11.898], [4.164, 3.02, 8.458], [8.495, 7.262, 12.943], [1.504, 9.338, 12.839], [4.05, 3.232, 5.31], [1.802, 6.152, 9.774], [5.555, 2.891, 5.895], [10.464, 9.501, 12.348], [9.461, 0.794, 8.741], [3.743, 1.508, 8.867], [9.966, 0.881, 7.212], [5.101, 9.967, 9.913], [0.534, 10.145, 6.899], [2.902, 4.169, 6.043], [2.411, 9.718, 8.638], [6.687, 6.264, 9.897], [6.595, 4.036, 5.383], [5.252, 3.798, 12.571], [0.008, 2.388, 6.935], [6.823, 0.436, 13.428], [5.041, 9.362, 12.405], [3.849, 5.603, 11.362], [3.463, 8.046, 10.679], [0.559, 6.25, 8.75], [9.084, 4.483, 5.982], [6.644, 9.638, 12.496], [1.488, 8.949, 7.553], [4.497, 3.675, 9.904], [8.576, 0.774, 6.402], [6.12, 1.372, 5.72], [6.996, 5.216, 7.682], [7.029, 0.372, 6.656], [2.716, 6.673, 11.032], [2.605, 8.134, 6.667], [6.599, 0.377, 8.28], [6.583, 7.89, 6.21], [8.877, 3.861, 19.44], [6.764, 7.512, 21.913], [7.412, 5.877, 27.498], [2.493, 0.629, 25.692], [5.232, 3.992, 23.379], [3.604, 9.376, 25.974], [0.868, 5.927, 17.039], [10.27, 4.127, 25.493], [1.184, 5.77, 23.279], [2.812, 6.284, 22.206], [9.278, 4.114, 21.772], [10.451, 7.633, 23.382], [4.97, 2.379, 27.462], [5.493, 7.507, 23.484], [1.018, 0.625, 27.079], [5.023, 0.629, 25.498], [10.218, 2.378, 27.453], [3.607, 2.378, 25.982], [8.854, 5.876, 25.97], [10.217, 5.881, 27.449], [7.414, 9.372, 27.498], [8.231, 2.27, 20.184], [2.161, 2.377, 27.506], [6.269, 0.623, 27.083], [5.02, 4.126, 25.498], [9.201, 5.797, 23.817], [4.797, 9.361, 18.683], [7.739, 4.124, 25.691], [3.773, 0.328, 19.617], [6.267, 7.624, 27.076], [2.157, 3.583, 18.623], [6.268, 4.125, 27.084], [8.856, 2.376, 25.976], [6.697, 4.036, 21.85], [3.913, 7.933, 22.33], [2.49, 4.127, 25.692], [6.455, 2.346, 23.672], [6.328, 7.082, 18.062], [10.268, 7.625, 25.487], [7.74, 0.625, 25.688], [3.934, 5.861, 23.859], [3.605, 9.794, 23.849], [7.832, 9.276, 22.025], [1.015, 4.126, 27.081], [8.23, 7.438, 18.964], [3.604, 5.878, 25.976], [2.16, 5.879, 27.5], [10.272, 0.63, 25.491], [7.926, 9.018, 19.996], [5.018, 7.624, 25.492], [7.413, 2.373, 27.502], [5.278, 0.672, 23.369], [6.318, 9.345, 23.612], [9.504, 0.63, 22.055], [10.572, 4.063, 23.33], [3.984, 2.377, 23.802], [1.514, 7.945, 22.045], [7.269, 3.802, 18.123], [1.368, 3.573, 21.453], [1.015, 7.626, 27.073], [9.114, 9.337, 23.801], [2.487, 7.627, 25.681], [4.97, 9.374, 27.448], [8.854, 9.375, 25.968], [7.868, 2.318, 22.149], [6.834, 0.584, 21.898], [7.738, 7.626, 25.681], [2.162, 9.373, 27.498], [7.879, 5.776, 22.158], [10.219, 9.377, 27.444], [4.968, 5.879, 27.454], [9.161, 2.342, 23.823], [8.906, 6.837, 17.113], [10.569, 5.116, 19.375], [3.041, 7.02, 18.069], [10.828, 0.8, 16.592], [10.407, 10.064, 10.856], [5.53, 3.387, 18.021], [6.398, 2.701, 14.754], [5.913, 5.589, 14.579], [2.372, 2.623, 13.809], [3.368, 4.26, 14.345], [4.889, 3.85, 16.409], [2.798, 3.22, 12.032], [5.201, 4.095, 14.442], [10.649, 0.716, 23.438], [8.076, 5.778, 20.0], [3.419, 1.323, 14.064], [1.625, 7.825, 13.996], [2.581, 9.557, 22.249], [8.596, 9.538, 16.187], [1.264, 2.259, 17.485], [10.574, 7.7, 19.046], [1.558, 0.589, 22.055], [1.802, 2.916, 15.922], [2.333, 5.795, 20.226], [2.548, 9.437, 20.34], [8.662, 1.454, 15.02], [4.692, 7.562, 18.669], [5.186, 1.702, 18.397], [0.778, 6.279, 14.636], [4.211, 10.574, 21.645], [10.205, 2.826, 18.168], [4.632, 4.32, 19.214], [1.883, 6.828, 12.396], [9.772, 10.438, 15.351], [3.51, 2.174, 20.453], [4.717, 6.972, 20.256], [1.086, 9.548, 23.748], [6.479, 5.734, 23.688], [9.379, 4.35, 15.853], [9.24, 7.526, 21.886], [3.895, 4.514, 21.741], [2.771, 3.771, 20.406], [1.049, 2.257, 23.762], [1.167, 6.362, 18.75], [7.887, 2.753, 12.706], [0.481, 8.913, 15.132], [2.323, 1.014, 18.289], [9.778, 5.995, 15.776]]}, "notes_on_the_results": {"note": "This is one small cell. Its step scatters from cell to cell by 0.6 to 1.2 V, depending on the layer, so only the mean of many is a prediction. A state's shares are as the DFT code divides it among the atoms, and another division would give other shares. In 25 of the 108 cells in the mean, cutting 3 bonds or fewer would part the two films. The other 83 have a mean shift of −0.36 ± 0.10 V."}, "run_times": ["melt and quench of 2 cells with the learned potential PET-MAD, 64 runs (192 atoms): 2,823 to 6,207 s each on 4 vCPUs (AMD EPYC, Intel Xeon).", "r²SCAN relaxation, 128 runs (192 atoms): 179 to 1,510 s each on 16 vCPUs (AMD EPYC, Intel Xeon).", "HSE06 single point, 4 runs (192 atoms): 663 to 1,367 s each on 16 vCPUs (AMD EPYC, Intel Xeon)."]}